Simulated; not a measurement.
{"material": "Zn(0001) on C(111) (diamond structure)", "family": "metal films on covalent crystals", "design": {"metal": "Zn(0001)", "substrate": "diamond(111)"}, "interface": "Zn(0001) on C(111) (diamond structure)", "metal_structure": "hcp", "model": "A clean film on a clean face, at 0 K. It is strained to a common cell with at least six of its atoms to a layer, and never to a smaller one or a multiple of that, even where the two lattices match, so it usually meets the face at many different sites. The work of adhesion is the work to part them, or twice the metal's surface energy if that is less. The contact angle follows from it by the Young–Dupré equation.", "method": "r²SCAN+rVV10 with PAW at 450 eV, in the DFT code. The learned potential PET-MAD searched for the face's reconstruction and the film's placing, and DFT relaxed the lowest that it found, with the ceramic's lower half held and the film's outer layers rigid. There is no dipole correction. The ceramic's surface energy is for a slab 32 Å thick, with four times the layers of the one under the film and all its atoms free, by r²SCAN+rVV10, with its own PAW datasets and a smooth cutoff centred on 450 eV, with a dipole correction and 0.05 eV of smearing. A slab half as thick gives the same within 1%. Each material's crystal, the ceramic's surface energy, the metal's and an insulator's band edges were calculated once beforehand, and aren't among this design's timed runs. The crystals and edges are from the DFT code, and a surface energy whose method isn't given above is from the DFT code.", "check_against_measurements": {"summary": "This method failed its check. The work of adhesion was compared with published wetting, mostly read at second hand. Nearly all is of liquid drops, whose works were divided by 0.78, the median ratio of the liquids' measured tensions to the calculated surface energies. On 27 pairs, changes were 0.65 J/m² off, where 0.45 was allowed and predicting none gives 0.61, and the values were 0.7 J/m² too high on average, perhaps because the measured faces were oxidised. Changes of metal on one crystal were 0.44 off, against 0.70, and changes of crystal 0.92, against 0.36. The angle was not scored, and the height and the barrier are unchecked. Only six of the listed crystals were compared, and no film of Sb, Bi or a compound.", "properties": {}}, "known_limit": "The work to part is the strained film's, while the metal's surface energy is the unstrained one. The contact angle, the cap on the work of adhesion and any interface energy therefore mix the two, and may be biased where the strain changes the film's area by over 5%, as it does in this cell. The size of that bias wasn't calculated.", "caution": "Some of these results are doubtful; see the notes after them.", "work_of_adhesion_J_per_m2": 0.61, "work_to_part_J_per_m2": 0.61, "work_to_part_before_sides_relax_J_per_m2": 0.88, "work_to_part_by_PET_MAD_J_per_m2": 0.31, "given_back_as_sides_relax_J_per_m2": {"film": 0.22, "ceramic": 0.06}, "contact_angle_degrees": 87, "metal_surface_energy_J_per_m2": 0.58, "ceramic_surface_energy_mean_of_both_faces_J_per_m2": 4.15, "first_layer_above_highest_ceramic_atom_angstrom": 2.65, "first_layer_to_nearest_ceramic_atom": {"Zn–C": {"least_angstrom": 2.32, "mean_angstrom": 2.94, "film_atoms": 14, "film_atoms_near_the_least": 6, "near_means_within_angstrom": 0.35}}, "in_the_top_angstrom_of_a_cell_of_the_bare_face": "4 C", "area_angstrom2": 76.7, "film_principal_strains": [-0.0388, -0.0388], "angle_as_laid_between_film_shortest_in_plane_bond_and_face_shortest_repeat_degrees": 21.8, "k_mesh": [4, 2, 1], "electron_barrier_with_HSE06_edges_eV": 3.79, "ceramic_HSE06_gap_on_its_mesh_eV": 5.34, "barrier_range_over_the_middle_atoms_eV": 0.31, "barrier_definition": "The bulk's HSE06 conduction edge, lined up on the electrostatic potential at the slab's middle atoms, less the slab's r²SCAN+rVV10 Fermi level. The range is the span of those atoms' line-ups. That span is between single sites of a thin, relaxed slab, and isn't the mean's error. In 173 test designs the innermost atoms alone moved the mean by at most about 0.25 eV.", "bulk_HSE06_and_r2SCAN_edges_seconds_on_16_CPUs": 7, "structure_relaxed_by_PET_MAD": {"cell_angstrom": [[6.29, 2.179, 0.0], [-3.774, 10.894, 0.0], [0.0, 0.0, 28.474]], "elements": ["C", "C", "C", "C", "C", "C", "C", "C", "C", "C", "C", "C", "C", "C", "C", "C", "C", "C", "C", "C", "C", "C", "C", "C", "C", "C", "C", "C", "C", "C", "C", "C", "C", "C", "C", "C", "C", "C", "C", "C", "C", "C", "C", "C", "C", "C", "C", "C", "C", "C", "C", "C", "C", "C", "C", "C", "C", "C", "C", "C", "C", "C", "C", "C", "C", "C", "C", "C", "C", "C", "C", "C", "C", "C", "C", "C", "C", "C", "C", "C", "C", "C", "C", "C", "C", "C", "C", "C", "C", "C", "C", "C", "C", "C", "C", "C", "C", "C", "C", "C", "C", "C", "C", "C", "C", "C", "C", "C", "C", "C", "C", "C", "Zn", "Zn", "Zn", "Zn", "Zn", "Zn", "Zn", "Zn", "Zn", "Zn", "Zn", "Zn", "Zn", "Zn", "Zn", "Zn", "Zn", "Zn", "Zn", "Zn", "Zn", "Zn", "Zn", "Zn", "Zn", "Zn", "Zn", "Zn", "Zn", "Zn", "Zn", "Zn", "Zn", "Zn", "Zn", "Zn", "Zn", "Zn", "Zn", "Zn", "Zn", "Zn", "Zn", "Zn", "Zn", "Zn", "Zn", "Zn", "Zn", "Zn", "Zn", "Zn", "Zn", "Zn", "Zn", "Zn"], "positions_angstrom": [[1.83, 7.659, 5.502], [3.088, 9.838, 5.502], [-1.944, 9.838, 5.502], [3.088, 1.123, 5.502], [4.346, 3.302, 5.502], [-0.686, 3.302, 5.502], [0.572, 5.48, 5.502], [-1.848, 5.425, 6.195], [-0.59, 7.604, 6.195], [0.668, 9.783, 6.195], [1.926, 11.962, 6.195], [0.668, 1.068, 6.195], [1.926, 3.247, 6.195], [3.184, 5.425, 6.195], [0.605, 6.915, 5.5], [1.863, 9.094, 5.5], [3.121, 11.272, 5.5], [-1.911, 11.272, 5.5], [3.121, 2.557, 5.5], [4.379, 4.736, 5.5], [-0.653, 4.736, 5.5], [3.016, 6.975, 6.2], [-2.016, 6.975, 6.2], [-0.758, 9.154, 6.2], [0.5, 11.333, 6.2], [5.532, 2.618, 6.2], [0.5, 2.618, 6.2], [1.758, 4.796, 6.2], [-0.063, 7.299, 7.734], [1.195, 9.478, 7.734], [2.453, 11.657, 7.734], [1.195, 0.762, 7.734], [2.453, 2.941, 7.734], [3.711, 5.12, 7.734], [-1.32, 5.12, 7.734], [2.553, 7.242, 7.754], [-2.479, 7.242, 7.754], [-1.221, 9.421, 7.754], [0.037, 11.6, 7.754], [5.069, 2.884, 7.754], [0.037, 2.884, 7.754], [1.295, 5.063, 7.754], [-1.258, 6.537, 8.259], [-0.0, 8.715, 8.259], [1.258, 10.894, 8.259], [0.0, 0.0, 8.259], [1.258, 2.179, 8.259], [2.516, 4.358, 8.259], [3.774, 6.537, 8.259], [1.258, 6.537, 8.259], [2.516, 8.715, 8.259], [-2.516, 8.715, 8.259], [-1.258, 10.894, 8.259], [3.774, 2.179, 8.259], [5.032, 4.358, 8.259], [-0.0, 4.358, 8.259], [-1.259, 6.537, 9.913], [-0.002, 8.717, 9.914], [1.254, 10.898, 9.911], [-0.002, 0.001, 9.912], [1.255, 2.181, 9.912], [2.514, 4.359, 9.912], [3.771, 6.538, 9.911], [1.251, 6.541, 9.743], [2.508, 8.721, 9.745], [-2.523, 8.719, 9.748], [-1.266, 10.899, 9.744], [3.766, 2.184, 9.743], [5.024, 4.362, 9.744], [-0.007, 4.362, 9.743], [1.312, 7.959, 10.316], [2.564, 10.141, 10.314], [-2.462, 10.136, 10.313], [2.567, 1.424, 10.312], [3.826, 3.601, 10.312], [-1.206, 3.601, 10.31], [0.054, 5.778, 10.311], [3.724, 8.019, 10.337], [-1.303, 8.014, 10.341], [-0.051, 10.198, 10.34], [1.207, 12.377, 10.336], [-0.048, 1.481, 10.337], [1.208, 3.661, 10.338], [2.468, 5.839, 10.338], [0.655, 8.324, 12.674], [1.901, 10.526, 12.594], [-3.125, 10.527, 12.596], [1.894, 1.806, 12.589], [3.173, 3.99, 12.635], [4.415, 6.168, 12.572], [-0.621, 6.161, 12.597], [3.233, 8.296, 11.865], [-1.793, 8.3, 11.88], [-0.522, 10.473, 11.852], [4.497, 1.764, 11.864], [-0.536, 1.761, 11.866], [0.729, 3.937, 11.858], [1.978, 6.121, 11.865], [-0.611, 7.611, 12.586], [0.636, 9.815, 12.658], [1.909, 11.979, 12.581], [0.65, 1.077, 12.562], [1.889, 3.258, 12.628], [3.168, 5.439, 12.575], [-1.878, 5.431, 12.576], [1.806, 7.67, 11.846], [3.079, 9.841, 11.874], [-1.948, 9.845, 11.859], [3.081, 1.127, 11.861], [4.331, 3.311, 11.854], [-0.694, 3.308, 11.858], [0.562, 5.484, 11.858], [7.839, 5.068, 14.846], [5.911, 3.524, 15.748], [10.234, 4.129, 15.651], [7.528, 7.556, 15.685], [5.545, 5.964, 15.57], [9.884, 6.614, 14.842], [7.187, 10.011, 14.835], [5.172, 8.468, 14.842], [9.484, 9.148, 15.351], [6.82, 12.58, 14.817], [4.883, 10.967, 15.722], [2.867, 9.457, 15.589], [4.495, 13.443, 15.326], [2.528, 11.992, 14.828], [7.99, 6.379, 18.233], [6.002, 4.845, 18.249], [10.313, 5.445, 18.076], [7.628, 8.901, 18.188], [5.647, 7.365, 17.77], [3.653, 5.73, 17.644], [7.196, 11.349, 17.33], [5.293, 9.814, 18.206], [3.284, 8.244, 18.186], [6.897, 13.816, 18.231], [4.945, 12.307, 18.202], [2.93, 10.741, 17.915], [8.319, 3.922, 17.579], [2.605, 13.218, 18.129], [7.446, 5.05, 20.604], [5.469, 3.494, 20.604], [9.782, 4.117, 20.604], [7.087, 7.541, 20.604], [5.11, 5.984, 20.604], [9.423, 6.607, 20.604], [6.727, 10.031, 20.604], [4.75, 8.474, 20.604], [9.064, 9.097, 20.604], [6.368, 12.521, 20.604], [4.391, 10.964, 20.604], [2.414, 9.408, 20.604], [4.032, 13.455, 20.604], [2.055, 11.898, 20.604], [7.985, 6.399, 22.974], [6.008, 4.843, 22.974], [10.322, 5.466, 22.974], [7.626, 8.889, 22.974], [5.649, 7.333, 22.974], [3.672, 5.777, 22.974], [7.266, 11.38, 22.974], [5.29, 9.823, 22.974], [3.313, 8.267, 22.974], [6.907, 13.87, 22.974], [4.93, 12.313, 22.974], [2.953, 10.757, 22.974], [8.345, 3.909, 22.974], [2.594, 13.247, 22.974]]}, "structure_relaxed_by_DFT": {"cell_angstrom": [[6.29, 2.179, 0.0], [-3.774, 10.894, 0.0], [0.0, 0.0, 28.474]], "elements": ["C", "C", "C", "C", "C", "C", "C", "C", "C", "C", "C", "C", "C", "C", "C", "C", "C", "C", "C", "C", "C", "C", "C", "C", "C", "C", "C", "C", "C", "C", "C", "C", "C", "C", "C", "C", "C", "C", "C", "C", "C", "C", "C", "C", "C", "C", "C", "C", "C", "C", "C", "C", "C", "C", "C", "C", "C", "C", "C", "C", "C", "C", "C", "C", "C", "C", "C", "C", "C", "C", "C", "C", "C", "C", "C", "C", "C", "C", "C", "C", "C", "C", "C", "C", "C", "C", "C", "C", "C", "C", "C", "C", "C", "C", "C", "C", "C", "C", "C", "C", "C", "C", "C", "C", "C", "C", "C", "C", "C", "C", "C", "C", "Zn", "Zn", "Zn", "Zn", "Zn", "Zn", "Zn", "Zn", "Zn", "Zn", "Zn", "Zn", "Zn", "Zn", "Zn", "Zn", "Zn", "Zn", "Zn", "Zn", "Zn", "Zn", "Zn", "Zn", "Zn", "Zn", "Zn", "Zn", "Zn", "Zn", "Zn", "Zn", "Zn", "Zn", "Zn", "Zn", "Zn", "Zn", "Zn", "Zn", "Zn", "Zn", "Zn", "Zn", "Zn", "Zn", "Zn", "Zn", "Zn", "Zn", "Zn", "Zn", "Zn", "Zn", "Zn", "Zn"], "positions_angstrom": [[1.83, 7.659, 5.502], [3.088, 9.838, 5.502], [-1.944, 9.838, 5.502], [3.088, 1.123, 5.502], [4.346, 3.302, 5.502], [-0.686, 3.302, 5.502], [0.572, 5.48, 5.502], [-1.848, 5.425, 6.195], [-0.59, 7.604, 6.195], [0.668, 9.783, 6.195], [1.926, 11.962, 6.195], [0.668, 1.068, 6.195], [1.926, 3.247, 6.195], [3.184, 5.425, 6.195], [0.605, 6.915, 5.5], [1.863, 9.094, 5.5], [3.121, 11.272, 5.5], [-1.911, 11.272, 5.5], [3.121, 2.557, 5.5], [4.379, 4.736, 5.5], [-0.653, 4.736, 5.5], [3.016, 6.975, 6.2], [-2.016, 6.975, 6.2], [-0.758, 9.154, 6.2], [0.5, 11.333, 6.2], [5.532, 2.618, 6.2], [0.5, 2.618, 6.2], [1.758, 4.796, 6.2], [-0.063, 7.299, 7.734], [1.195, 9.478, 7.734], [2.453, 11.657, 7.734], [1.195, 0.762, 7.734], [2.453, 2.941, 7.734], [3.711, 5.12, 7.734], [-1.32, 5.12, 7.734], [2.553, 7.242, 7.754], [-2.479, 7.242, 7.754], [-1.221, 9.421, 7.754], [0.037, 11.6, 7.754], [5.069, 2.884, 7.754], [0.037, 2.884, 7.754], [1.295, 5.063, 7.754], [-1.258, 6.537, 8.259], [0.0, 8.715, 8.259], [1.258, 10.894, 8.259], [0.0, 0.0, 8.259], [1.258, 2.179, 8.259], [2.516, 4.358, 8.259], [3.774, 6.537, 8.259], [1.258, 6.537, 8.259], [2.516, 8.715, 8.259], [-2.516, 8.715, 8.259], [-1.258, 10.894, 8.259], [3.774, 2.179, 8.259], [5.032, 4.358, 8.259], [0.0, 4.358, 8.259], [-1.261, 6.537, 9.908], [-0.001, 8.716, 9.908], [1.254, 10.897, 9.907], [-0.003, 0.002, 9.906], [1.255, 2.181, 9.905], [2.513, 4.358, 9.906], [3.771, 6.538, 9.906], [1.25, 6.541, 9.741], [2.507, 8.72, 9.74], [-2.523, 8.718, 9.743], [-1.264, 10.897, 9.74], [3.767, 2.183, 9.739], [5.023, 4.362, 9.736], [-0.006, 4.361, 9.738], [1.311, 7.959, 10.318], [2.567, 10.138, 10.315], [-2.459, 10.134, 10.315], [2.572, 1.421, 10.315], [3.827, 3.599, 10.315], [-1.201, 3.598, 10.31], [0.055, 5.776, 10.315], [3.72, 8.019, 10.34], [-1.307, 8.016, 10.341], [-0.05, 10.197, 10.341], [1.206, 12.378, 10.341], [-0.054, 1.483, 10.335], [1.207, 3.661, 10.338], [2.465, 5.838, 10.341], [0.65, 8.32, 12.649], [1.89, 10.532, 12.568], [-3.127, 10.539, 12.553], [1.889, 1.811, 12.559], [3.171, 3.99, 12.615], [4.41, 6.172, 12.555], [-0.627, 6.158, 12.578], [3.237, 8.293, 11.857], [-1.786, 8.295, 11.866], [-0.516, 10.471, 11.849], [4.507, 1.762, 11.856], [-0.531, 1.758, 11.85], [0.732, 3.93, 11.85], [1.984, 6.114, 11.86], [-0.601, 7.602, 12.568], [0.64, 9.816, 12.654], [1.915, 11.982, 12.603], [0.656, 1.069, 12.552], [1.894, 3.247, 12.608], [3.174, 5.435, 12.575], [-1.872, 5.425, 12.568], [1.81, 7.665, 11.844], [3.076, 9.842, 11.858], [-1.944, 9.843, 11.848], [3.085, 1.128, 11.85], [4.334, 3.311, 11.842], [-0.695, 3.306, 11.841], [0.563, 5.479, 11.85], [7.649, 5.028, 15.001], [5.664, 3.486, 15.58], [10.008, 4.093, 15.577], [7.296, 7.515, 15.583], [5.322, 5.95, 15.58], [9.64, 6.601, 14.918], [6.982, 9.998, 14.917], [4.969, 8.418, 14.965], [9.257, 9.077, 15.56], [6.574, 12.522, 14.95], [4.663, 10.941, 15.608], [2.689, 9.431, 15.503], [4.254, 13.439, 15.532], [2.291, 11.92, 14.943], [8.08, 6.392, 18.02], [6.107, 4.837, 18.051], [10.41, 5.456, 17.943], [7.706, 8.901, 18.008], [5.736, 7.343, 17.874], [3.758, 5.761, 17.945], [7.28, 11.359, 17.42], [5.374, 9.811, 18.047], [3.372, 8.264, 18.036], [6.994, 13.828, 18.07], [5.02, 12.297, 18.056], [3.012, 10.731, 17.959], [8.438, 3.909, 17.858], [2.677, 13.225, 17.959], [7.555, 5.038, 20.412], [5.578, 3.481, 20.412], [9.891, 4.104, 20.412], [7.196, 7.528, 20.412], [5.219, 5.971, 20.412], [9.532, 6.594, 20.412], [6.836, 10.018, 20.412], [4.859, 8.462, 20.412], [9.172, 9.084, 20.412], [6.477, 12.508, 20.412], [4.5, 10.952, 20.412], [2.523, 9.395, 20.412], [4.14, 13.442, 20.412], [2.164, 11.885, 20.412], [8.094, 6.386, 22.783], [6.117, 4.83, 22.783], [10.43, 5.453, 22.783], [7.735, 8.876, 22.783], [5.758, 7.32, 22.783], [3.781, 5.764, 22.783], [7.375, 11.367, 22.783], [5.398, 9.81, 22.783], [3.422, 8.254, 22.783], [7.016, 13.857, 22.783], [5.039, 12.3, 22.783], [3.062, 10.744, 22.783], [8.454, 3.896, 22.783], [2.703, 13.234, 22.783]]}, "notes_on_the_results": {"warnings": ["The film lies on a thinner slab than the surface energy is for, and wasn't tried on a thicker one."]}, "run_times": ["search of a film's placings with PET-MAD (168 atoms): 147 s on 16 vCPUs (Intel Xeon).", "r²SCAN+rVV10 relaxation of a slab, 5 runs (56 to 168 atoms): 95 to 1,009 s each on 16 vCPUs (AMD EPYC, Intel Xeon).", "r²SCAN+rVV10 levels of a slab (168 atoms): 57 s on 16 vCPUs (AMD EPYC)."]}